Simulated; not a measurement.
{"formula": "YbNb(BO3)2", "space_group": "R-3", "property": "relaxed structure and formation energy", "method": {"name": "r²SCAN", "program": "dft", "known_error": "On oxides and halides in our tests, it missed measured formation enthalpies by 0.07 eV per atom and volumes by 1% on average. Its competing phases and elements may have used any of our builds. Put on one zero, their energies agreed within 0.13 meV per atom in nine of ten, but about one magnetic run in fifty ended in another state."}, "notes": ["A learned potential took the relaxation's first steps, and DFT finished it. No distortion of lower symmetry was looked for, except any that an order of spins or orbitals brings, so the crystal may be unstable against one.", "The values with spin–orbit coupling rest on a further run, with no atom moved and the spins started along c. All the others leave it out.", "The hull is built from a list of measured and predicted phases of these elements, in the same method. Most of those were relaxed by a learned potential and then loosely by DFT, which in a few left the potential's cell as it was.", "In our tests the cohesive energies of 22 transition metals missed by 0.4 eV per atom on average, and a compound carries its elements' errors in proportion.", "The states at the Fermi level are averaged over about 0.1 eV.", "Our list of phases has no other structure of this formula, so none was compared.", "r²SCAN binds trivalent Yb too weakly, by about 0.6 eV for each Yb atom beyond its usual error, and divalent YbCl₂ by 0.4, in our tests against measurement. It also puts Yb's filled 4f levels too high, which narrows the gap of a compound of divalent Yb or closes it.", "r²SCAN can give a metal moments that are too large, or that the real one lacks, and can choose the wrong order."], "caution": "Some of these results are doubtful; see the notes after them.", "structure": {"cell": {"a": 4.884, "c": 16.056}, "sites": [["Yb", "3a", 0, 0, 0], ["Nb", "3b", 0, 0, 0.5], ["B", "6c", 0, 0, 0.2439], ["O", "18f", 0.0252, 0.2938, 0.2451]], "relaxed_in": "r²SCAN", "before_relaxation": {"source": "a calculated one from the Alexandria database", "space_group": "R-3", "cell": {"a": 4.904, "c": 16.106}, "sites": [["Yb", "3a", 0, 0, 0], ["Nb", "3b", 0, 0, 0.5], ["B", "6c", 0, 0, 0.2431], ["O", "18f", 0.03, 0.2965, 0.2442]]}}, "values": {"formation_energy_eV_per_atom": -2.827, "energy_above_hull_meV_per_atom": 50, "cohesive_energy_eV_per_atom": 6.62, "band_gap_eV": 0.0, "states_at_fermi_level_per_eV_per_atom": 0.52, "unenhanced_sommerfeld_coefficient_mJ_per_K2_per_mol_of_atoms": 1.21, "density_g_per_cm3": 5.76, "volume_Å3_per_atom": 11.06, "magnetic_order": "ferrimagnetic", "kind_of_order_is_decided_in_this_method": false, "net_moment_μB_per_formula_unit": 1.0, "formation_energy_with_spin_orbit_eV_per_atom": -2.831, "band_gap_with_spin_orbit_eV": 0.0, "states_at_fermi_level_with_spin_orbit_per_eV_per_atom": 0.59, "dimensions_of_bonding": 3, "is_polar": false, "nearest_neighbours_Å": {"B–O": 1.38, "Nb–O": 2.1, "Yb–O": 2.33}, "neighbours": {"Yb": "6 O at 2.33 Å [YbO₆ octahedron, angles 87 to 93°]", "Nb": "6 O at 2.10 Å [NbO₆ octahedron]", "B": "3 O at 1.38 Å", "O": "1 B at 1.38 Å, 1 Nb at 2.10 Å and 1 Yb at 2.33 Å"}, "shortest_distances_of_other_pairs_Å": {"Yb–Nb": 3.89}, "lowest_mixture_of_other_formulas": [{"formula": "YbBO3", "space_group": "C2/c", "share_of_atoms": 0.5, "formation_energy_eV_per_atom": -3.151, "structure_is_by_analogy": true}, {"formula": "NbBO4", "space_group": "I4_1/amd", "share_of_atoms": 0.45, "formation_energy_eV_per_atom": -2.798, "structure_is_from": "the Materials Project"}, {"formula": "NbB", "space_group": "Cmcm", "share_of_atoms": 0.05, "formation_energy_eV_per_atom": -0.851, "structure_is_from": "the Materials Project"}], "energy_above_that_mixture_meV_per_atom": 50}, "notes_on_the_results": {"notes": ["Through its 6 O, Yb shares corners with 6 Nb and 6 B. Through its 6 O, Nb shares corners with 6 Yb and 6 B. Through its 3 O, B shares corners with 3 Yb and 3 Nb.", "The formation energy is relative to fcc Yb, bcc Nb, α-rhombohedral B and O₂ molecules.", "The magnetic order is undecided, since the lowest states are too close to rank with confidence.", "A distortion to a lower symmetry strains the crystal by up to 1.2% and shifts atoms by up to 0.01 Å, which is averaged out in the structure that is given. Before that averaging, Nb has 6 O (2 at 2.08, 2 at 2.11 and 2 at 2.12 Å).", "With an open 4f shell on Yb, the crystal may really have a gap: in our tests r²SCAN left none in NaYbS₂, to which HSE06 gave 2.2 eV."]}, "run_times": {"relaxation_and_ground_state": ["The learned potential PET-MAD, first guess at the structure, which DFT may not use (10 atoms): 20 s on 4 vCPUs (AMD EPYC).", "r²SCAN single point, 7 runs (10 atoms, spin-polarised): from 26 s (100 k-points, light settings) to 56 s (256 k-points, light settings) on 4 vCPUs (Intel Xeon), summing to 5.2 min.", "r²SCAN single point, 2 runs (spin-polarised): 15 s (20 atoms, 98 k-points, light settings) and 17 s (10 atoms, 800 k-points) on 16 vCPUs (AMD EPYC).", "r²SCAN relaxation (10 atoms, 432 k-points, spin-polarised, 8 steps): 2.0 min on 16 vCPUs (Intel Xeon).", "r²SCAN single point, 3 runs (10 atoms, light settings): from 14 s (196 k-points) to 31 s (100 k-points, spin-polarised) on 4 vCPUs (Intel Xeon), summing to 76 s.", "r²SCAN single point, 20 runs (spin-polarised): from 5 s (10 atoms, 168 k-points, light settings) to 3.3 min (40 atoms, 256 k-points) on 16 vCPUs, summing to 11 min.", "r²SCAN relaxation, 7 runs (spin-polarised): from 19 s (10 atoms, 800 k-points, 2 steps) to 90 s (10 atoms, 384 k-points, 9 steps) on 16 vCPUs, summing to 5.9 min.", "r²SCAN single point with band energies, 3 runs (10 atoms, 800 k-points, spin-polarised): from 20 s (bands at 556 k-points) to 73 s (bands at 45 k-points) on 16 vCPUs, summing to 2.1 min.", "r²SCAN single point with density of states (10 atoms, 180 k-points, 1,440-point k-mesh for the density of states, spin-polarised): 11 s on 16 vCPUs (AMD EPYC).", "r²SCAN+SOC single point with density of states (10 atoms, 180 k-points, 1,440-point k-mesh for the density of states): 41 s on 16 vCPUs (AMD EPYC).", "Together these used 6.5 vCPU-hours."]}}